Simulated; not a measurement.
{"series": "Capture at the levels of F_i–F_i in wurtzite GaN", "what_changes": "the charge", "about": "These values are gathered from the members' own records, and the series may have further members that aren't given here. A pair of members is compared in the methods that have both. The methods disagree on it if two put it in opposite orders, each by more than any stated margin, and it's otherwise too close to tell if one is within that margin. Signs are counted likewise. A percentage is null where the mean size is within the margin. Agreement between methods doesn't show that they're right.", "quantities": [{"quantity": "the level above the valence band, in eV", "methods_and_checks": ["DFT, in supercells of 120 to 224 sites, with the screened hybrid HSE06, r²SCAN with 1/ε∞ of exact exchange (DD-r²SCAN), the middle-range hybrid HISS and plain r²SCAN. Each has its own band edges and its own curves, along the line between the two charges' minima. A small v is a vacancy. HSE06's levels passed their lab check, missing 55 measured ones, mostly in Si, Ge and GaN, by 0.13 eV on average (10% of the gap), while HISS's and r²SCAN's failed it. HSE06's differences within a host missed by 0.14 eV, nearly their own mean size, its only three in oxides were about 0.4 eV too shallow, and no gate oxide or silicon nitride was checked."], "members": [{"member": "(+2/+1)", "HSE06": 1.19, "DD-r²SCAN": 1.44, "r²SCAN": 0.67}, {"member": "(+1/0)", "note": "0 is never the stable charge.", "HSE06": 2.04, "DD-r²SCAN": 2.3, "HISS": 2.45, "r²SCAN": 1.48}, {"member": "(0/-1)", "note": "0 is never the stable charge. Its own record has further notes.", "HSE06": 1.4, "DD-r²SCAN": 1.44, "HISS": 1.92}, {"member": "(-1/-2)", "HSE06": 2.11, "DD-r²SCAN": 2.42, "HISS": 2.58, "r²SCAN": 1.62}]}, {"quantity": "the mean of the two charges' relaxation energies, in eV", "methods_and_checks": ["DFT, in supercells of 120 to 224 sites, with the screened hybrid HSE06, r²SCAN with 1/ε∞ of exact exchange (DD-r²SCAN), the middle-range hybrid HISS and plain r²SCAN. Each has its own band edges and its own curves, along the line between the two charges' minima. A small v is a vacancy. These missed their lab check: 20 in HSE06, mostly in GaN, were too large by 0.17 eV on average (53% of their mean), as an offset and not a factor, though changes within a host were good to 28%."], "members": [{"member": "(+2/+1)", "HSE06": 1.1, "DD-r²SCAN": 1.13, "HISS": 1.19, "r²SCAN": 0.99}, {"member": "(+1/0)", "note": "0 is never the stable charge.", "DD-r²SCAN": 0.76, "HISS": 0.79, "r²SCAN": 0.7}, {"member": "(0/-1)", "note": "0 is never the stable charge. Its own record has further notes. HSE06's, DD-r²SCAN's, HISS's and r²SCAN's rest on an extended curve."}, {"member": "(-1/-2)", "HSE06": 1.06, "DD-r²SCAN": 1.12, "HISS": 1.22, "r²SCAN": 0.96}]}, {"quantity": "the classical barrier to capturing an electron, in eV, where the level is in the gap and the curves give one under 2.5", "methods_and_checks": ["DFT, in supercells of 120 to 224 sites, with the screened hybrid HSE06, r²SCAN with 1/ε∞ of exact exchange (DD-r²SCAN), the middle-range hybrid HISS and plain r²SCAN. Each has its own band edges and its own curves, along the line between the two charges' minima. A small v is a vacancy. These missed their lab check: half of 16 in HSE06 were 0.12 to 2.3 eV where the measured activation energy is under 0.09, so a high one doesn't show that the real capture is slow."], "members": [{"member": "(+2/+1)"}, {"member": "(+1/0)", "note": "0 is never the stable charge.", "HSE06": 0.07, "r²SCAN": 0.01}, {"member": "(0/-1)", "note": "0 is never the stable charge. Its own record has further notes."}, {"member": "(-1/-2)", "HSE06": 0.0, "DD-r²SCAN": 0.0, "HISS": 0.02, "r²SCAN": 0.02}]}, {"quantity": "the classical barrier to capturing a hole, in eV, where the level is in the gap and the curves give one under 2.5", "methods_and_checks": ["DFT, in supercells of 120 to 224 sites, with the screened hybrid HSE06, r²SCAN with 1/ε∞ of exact exchange (DD-r²SCAN), the middle-range hybrid HISS and plain r²SCAN. Each has its own band edges and its own curves, along the line between the two charges' minima. A small v is a vacancy. These missed their lab check: half of 16 in HSE06 were 0.12 to 2.3 eV where the measured activation energy is under 0.09, so a high one doesn't show that the real capture is slow."], "members": [{"member": "(+2/+1)", "note": "DD-r²SCAN's rests on an extended curve.", "HSE06": 0.0, "DD-r²SCAN": 0.01, "HISS": 0.02, "r²SCAN": 0.04}, {"member": "(+1/0)", "note": "0 is never the stable charge. DD-r²SCAN's and r²SCAN's rest on an extended curve."}, {"member": "(0/-1)", "note": "0 is never the stable charge. Its own record has further notes. r²SCAN's rests on an extended curve."}, {"member": "(-1/-2)", "note": "HSE06's, DD-r²SCAN's, HISS's and r²SCAN's rest on an extended curve."}]}]}